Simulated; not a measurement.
{"formula": "In3SbS6", "space_group": "P2_1/m", "property": "surface energy and band edges", "of": {"face": "(1 0 1)", "termination": "half a plane of Sb, with 3 S at 1.41 Å and 3 S at 1.60 Å beneath it as cut"}, "method": {"name": "r²SCAN+rVV10 on a slab", "program": "dft"}, "notes": ["The cut leaves half of one plane on each side, and a face that ends in a whole plane can have very different values.", "The cut breaks 5.3 Sb–S (2.82 Å) bonds per nm², besides 5.3 Sb–S (3.23 Å) contacts, for the two new faces together.", "The slab is bare and stoichiometric. A learned potential (PET-OMat) chose its cut and starting positions, from which r²SCAN+rVV10 relaxed it, with its middle held.", "The values leave out spin–orbit coupling.", "The remaining notes are on the crystal's structure and ground state.", "The gap in r²SCAN+rVV10 is typically 20 to 30% too narrow, by our tests."], "caution": "Some of these results are doubtful; see the notes after them.", "structure": {"cell": {"a": 10.661, "b": 3.86, "c": 12.474, "beta": 116.49}, "sites": [["In", "2e", 0.0292, 0.25, 0.1329], ["In", "2e", 0.2212, 0.25, 0.7125], ["In", "2e", 0.6216, 0.25, 0.4696], ["Sb", "2e", 0.4109, 0.25, 0.0915], ["S", "2e", 0.0138, 0.25, 0.7531], ["S", "2e", 0.3505, 0.25, 0.3913], ["S", "2e", 0.475, 0.25, 0.7447], ["S", "2e", 0.6463, 0.25, 0.0896], ["S", "2e", 0.8345, 0.25, 0.4341], ["S", "2e", 0.8371, 0.25, 0.9185]], "relaxed_in": "r²SCAN+rVV10", "starting_structure": "a calculated one from the Alexandria database", "slab": {"atoms": 60, "thickness_A": 18.1, "surface_cell": {"a": 3.86, "b": 19.69, "gamma": 90.0}}}, "values": {"surface_energy_J_per_m2": null, "ionisation_energy_eV": null, "electron_affinity_eV": null}, "ground_state": {"method": "r²SCAN+rVV10", "program": "dft", "energy_above_hull_meV_per_atom": 32, "magnetic_order": "none"}, "notes_on_the_results": {"notes": ["More than 3.5 Å below the face, neighbouring atoms move 0.9 Å against each other as the slab relaxes, so it may no longer be a piece of this crystal. So its figures are unreliable, and none is given as a value."], "on_the_method": {"known_error": "None applies, since it gives no value."}}, "run_times": {"this_property": ["The learned potential PET-OMat, first guess at the structure, which DFT may not use (20 atoms): 10 s on 4 vCPUs (Intel Xeon).", "The learned potential PET-OMat, screening and relaxations of candidate slabs, 3 runs (at most 128 atoms): from 45 s (1 face) to 11 min (12 faces) on 16 vCPUs (AMD EPYC), summing to 13 min.", "r²SCAN+rVV10 single point, 13 runs: from 10 s (40 atoms, 24 k-points) to 3.4 min (120 atoms, 21 k-points, cell with vacuum) on 16 vCPUs (AMD EPYC), summing to 12 min.", "r²SCAN+rVV10 single point, 6 runs: from 11 s (20 atoms, 36 k-points) to 49 s (40 atoms, 12 k-points, cell with vacuum) on 4 vCPUs, summing to 2.5 min.", "r²SCAN+rVV10 relaxation in a fixed cell, 8 runs (cell with vacuum): from 19 s (20 atoms, 10 k-points, 8 steps) to 1.7 min (120 atoms, 3 k-points, 7 steps) on 16 vCPUs, summing to 8.2 min.", "r²SCAN+rVV10 single point with band energies, 4 runs (cell with vacuum): from 34 s (40 atoms, 12 k-points, bands at 21 k-points) to 2.3 min (120 atoms, 6 k-points, bands at 11 k-points) on 16 vCPUs (AMD EPYC), summing to 5.2 min.", "r²SCAN+rVV10 single point with band energies (20 atoms, 18 k-points, bands at 1 k-point): 11 s on 4 vCPUs (AMD EPYC).", "HSE06 single point with band energies (20 atoms, 18 k-points, bands at 4 k-points): 22 s on 16 vCPUs (AMD EPYC).", "HSE06 single point (80 atoms, 2 k-points, cell with vacuum): 84 min on 32 vCPUs (AMD EPYC).", "HSE06 single point, 2 runs (cell with vacuum): 4.8 min (20 atoms, 8 k-points) and 7.0 min (40 atoms, 4 k-points) on 16 vCPUs (AMD EPYC).", "Together these used 59 vCPU-hours.", "These runs were for 5 cuts of its faces together."]}}